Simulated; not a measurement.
{"what": "The least recoil energy that knocks Si(OH) off a surface, as in sputtering and in the ion step of plasma atomic layer etching", "surface": "amorphous Si₂N₂O with 1.7 NH₂, 3.4 OH and 3.4 NH per nm²", "kick": "It's given to the group Si(OH), led by its Si, along the outward normal. All its atoms get the same velocity, whereas a real collision usually hits one. Of a recoil of the Si alone, only 62% would be the motion of the group as a whole, so its threshold could be quite different.", "series": "Other records change the material, its ending, the modifier, its coverage, the kicked atoms or the angle.", "method": "Born–Oppenheimer molecular dynamics in plane-wave PAW DFT, with r²SCAN in VASP, a cutoff of 400 eV and no dipole correction. It has Γ alone, Gaussian smearing of 0.08 eV, whose free energy it follows, and the PAW files H, N, O and Si.", "search": "The kicked atoms are given one common velocity, and the rest start still, at 0 K. Velocity Verlet moves them on VASP's forces, with no thermostat and a time step that keeps each move under about 0.1 Å. As bonds stretch, the electrons are solved again from spin-polarised starts, and a lower state is taken. A trial near the threshold then goes back to about where that state became the lower. The energy that it still gains is added to the outward motion of the kicked atoms and their ligands. A trial ends once the leading atom has turned back, or has come clear, with whatever it carries, by 2.5 Å more than the covalent radii's sum and at least 4 Å, or by 0.8 Å less once it's over the whole slab and pulled by under 0.2 eV/Å. One that does neither in 1.6 ps or 700 steps, or that nears the slab's next image, counts as not leaving. One that is clear counts as leaving if it has energy to spare. That is its kinetic energy along the normal, less the binding that remains and the numerical drift of the total energy, of which a hot molecule, or one with atoms that weren't kicked, is charged only its rise's share. The binding comes from the slab and the fragment calculated apart, each neutral and as it stands. Kicks are tried until one that takes it off and one that doesn't lie within 6%. That assumes that a stronger kick never does less, which can fail where the atom runs into others or can take them with it. Where that seemed likely, a weaker kick was tried too.", "limits": "This is one site and one direction, and counts only the first flight. What leaves is taken to be neutral, and the electrons stay in their lowest state that was found. Their total spin is free to change, which a real flight may be too quick for, and would then cost more. There are no vibrations, which would spread the threshold, and no spin–orbit coupling, which would lower it for a heavy open-shell atom. It isn't the ion energy at which sputtering begins, since an ion passes on only part of its energy, and that has to be turned outwards.", "check_against_measurements": "Three thresholds in r²SCAN were checked against electron-beam damage. A threshold's largest part is the energy to free an atom, which was checked by 24 elements' cohesive energies, without zero-point or spin–orbit terms. In r²SCAN those are a mean of 0.36 eV (6%) off, and the differences between elements 0.51 eV (25%), of which 94% have the right sign. The three thresholds meet the marks that were set beforehand, and those differences miss theirs, of 20%. Neither check has a surface of this sort, so it's unchecked.", "slab": "H₂₄N₃₈O₁₈Si₃₅, over 118 Å². The slab was cut from a glass that learned NEP potentials quenched from the melt, and that r²SCAN+rVV10 relaxed to zero stress. Its lower part is held, and the cut bonds there are capped with H. The learned PET-MAD-S 1.6 annealed both the glass and the slab's top, and r²SCAN+rVV10 then chose among several forms. This is one patch of 1.2 nm² of one glass, whose sites differ from each other and from other patches'. Its top has tetrahedra that share an edge, which may be unusually reactive. A search found a rearranged form of the unmodified surface that r²SCAN+rVV10 puts 2.60 eV a cell lower, which wasn't used. Its lattice is r²SCAN+rVV10's, from our DFT code. Its free atoms were relaxed in r²SCAN in VASP, to a largest force of 0.03 eV/Å.", "threshold_in_r²SCAN": {"eV": 21.0, "between_eV": [20.54, 21.47], "found": "as the middle of those two kicks, to within 2.2%", "the_Si_leaves_just_above_it_as": "Si(NH)(OH)"}, "the_kicked_atoms": {"about": "In r²SCAN, before the kick. Bonds are judged by distance, up to 1.25 times the covalent radii's sum, but none is counted between a compound's cations, and only one for an H on a non-metal. Bader's charges scatter by about 0.1 e between like atoms.", "kicked_mass_Da": 45.1, "depth_of_the_Si_under_the_highest_atom_Å": 2.26, "bonds_to_the_rest_Å": {"Si–O": [1.66], "Si–N": [1.7, 1.73]}, "bonds_within_the_group_Å": {"Si–O": [1.62], "O–H": [0.98]}, "Bader_charges_e": {"the_kicked_Si": 3.14, "the_whole_group": 2.32, "mean_of_the_atoms_that_hold_it": {"N": -1.99, "O": -1.63}}, "the_slab's_gap_on_these_k_points_eV": 4.48}, "frozen_removal_energy": {"about": "The energy to take the kicked atoms far away with every atom frozen, theirs and the slab's, as single points on the r²SCAN structure. The slab and the free atoms are each neutral, and each the lowest that a few starting spins led to. The other methods start from r²SCAN's electronic states, and only rVV10 has long-range dispersion. Nothing relaxes, so it's more than a desorption energy.", "eV": {"r²SCAN": 13.7, "r²SCAN+rVV10": 13.93, "PBEsol": 13.88, "RPBE": 12.28, "HSE06": 13.8}, "the_methods": "agree that it costs energy", "spread_eV": 1.65, "spread_%_of_r²SCAN's": 12.0, "moments_in_r²SCAN_μB": {"free Si(OH)": 1, "the slab that is left": 2.97}}, "trials_in_r²SCAN": [{"kick_eV": 19.47, "outcome": "the Si turned back", "after_fs": 123, "steps_calculated": 103, "highest_rise_of_the_group's_centre_Å": 3.21, "drift_of_the_total_energy_%_of_the_kick": 1.6}, {"kick_eV": 20.54, "outcome": "the Si turned back", "after_fs": 128, "steps_calculated": 119, "highest_rise_of_the_group's_centre_Å": 3.39, "gained_by_changes_of_spin_state_eV": 0.03, "drift_of_the_total_energy_%_of_the_kick": 1.7}, {"kick_eV": 21.47, "outcome": "Si(NH)(OH) leaves", "after_fs": 133, "steps_calculated": 133, "highest_rise_of_the_group's_centre_Å": 5.16, "kinetic_energy_along_the_normal_eV": 2.01, "binding_that_remains_eV": 0.07, "spare_eV": 1.77, "gained_by_changes_of_spin_state_eV": 0.03, "drift_of_the_total_energy_%_of_the_kick": 1.7}, {"kick_eV": 24.34, "outcome": "Si(NH)(OH) leaves", "after_fs": 85, "steps_calculated": 103, "highest_rise_of_the_group's_centre_Å": 4.78, "kinetic_energy_along_the_normal_eV": 5.21, "binding_that_remains_eV": 0.03, "spare_eV": 5.06, "gained_by_changes_of_spin_state_eV": 0.05, "drift_of_the_total_energy_%_of_the_kick": 1.0}], "the_slowest_flight_that_left": {"about": "In r²SCAN, after the kick of 21.47 eV. The rise, the kinetic energy and the pull are along the normal, for the centre of mass of the kicked atoms with any ligands that hung on them, less any that have broken away. Their moment is that within the PAW spheres, which hold only part of it.", "columns": ["fs", "rise_Å", "kinetic_energy_eV", "the_cell's_potential_energy_eV", "pull_back_eV_per_Å", "moment_μB"], "rows": [[5.66, 0.53, 18.79, 2.54, 8.2, 0.0], [11.49, 1.02, 14.27, 6.01, 9.68, 0.0], [18.41, 1.51, 9.61, 9.37, 9.16, 0.0], [27.08, 2.01, 6.36, 11.6, 4.72, 0.41], [37.86, 2.51, 4.0, 13.58, 3.99, 0.44], [51.86, 3.03, 2.82, 14.8, 1.95, 0.44], [67.68, 3.51, 1.48, 14.67, 2.38, 0.33], [87.48, 4.03, 2.09, 14.1, 0.1, 0.37], [105.2, 4.51, 1.23, 14.66, 2.27, 0.17], [126.77, 5.02, 1.6, 13.51, 2.48, 0.28]], "hardest_pull_eV_per_Å": 9.71, "at_a_rise_of_Å": 0.94, "as_Si(NH)(OH)_comes_clear": {"angle_from_the_normal_deg": 38, "kinetic_energy_of_its_sideways_motion_eV": 1.19, "kinetic_energy_of_its_rotation_and_vibration_eV": 1.3, "kinetic_energy_of_the_slab_eV": 3.43, "largest_move_of_an_atom_of_the_slab_Å": 2.54}}, "tests_of_the_method": {"The frozen removal energy in r²SCAN on a shifted 2×2 mesh": {"eV": 13.7, "difference_eV": 0.0, "difference_%": 0.0}}, "structure": {"about": "In Å, with atoms counted from 0.", "cell": [[10.922, 0.0, 0.0], [0.068, 10.791, 0.0], [0.0, 0.0, 25.7]], "symbols": ["N", "O", "Si", "N", "N", "Si", "Si", "N", "Si", "N", "Si", "Si", "N", "Si", "N", "Si", "Si", "N", "N", "N", "N", "N", "O", "Si", "O", "O", "Si", "N", "N", "Si", "Si", "N", "Si", "Si", "N", "Si", "Si", "O", "O", "Si", "N", "N", "O", "N", "N", "Si", "O", "N", "N", "Si", "O", "N", "Si", "Si", "Si", "N", "Si", "N", "N", "Si", "N", "Si", "Si", "Si", "N", "N", "N", "O", "O", "N", "O", "Si", "Si", "O", "Si", "Si", "N", "O", "N", "Si", "N", "Si", "N", "Si", "N", "H", "H", "H", "H", "H", "H", "H", "H", "H", "H", "H", "H", "H", "H", "H", "H", "O", "H", "O", "H", "N", "H", "H", "O", "H", "O", "H", "N", "H", "H"], "positions": [[0.896, 10.101, 2.853], [9.733, 1.228, 3.785], [10.594, 10.637, 3.956], [7.094, 8.241, 3.956], [2.712, 3.195, 4.079], [10.137, 7.73, 4.165], [4.576, 6.609, 4.206], [9.49, 9.339, 4.226], [7.427, 6.565, 4.23], [7.232, 0.273, 4.261], [1.631, 9.395, 4.302], [1.142, 3.917, 4.402], [7.762, 3.068, 4.436], [8.35, 1.5, 4.583], [0.922, 7.84, 4.628], [7.85, 9.495, 4.861], [3.59, 1.934, 4.909], [8.939, 6.819, 5.06], [6.018, 6.035, 5.082], [0.775, 10.541, 5.269], [3.588, 7.161, 5.469], [1.164, 5.246, 5.554], [0.424, 2.97, 5.571], [1.85, 6.815, 5.665], [4.874, 2.335, 5.835], [2.588, 1.441, 6.069], [8.107, 3.356, 6.133], [8.503, 1.684, 6.304], [9.365, 4.446, 6.44], [9.002, 6.091, 6.548], [0.161, 4.258, 6.594], [7.649, 9.655, 6.616], [1.459, 0.439, 6.61], [6.163, 5.465, 6.73], [6.686, 3.827, 6.952], [3.834, 7.179, 7.191], [7.768, 0.534, 7.255], [2.45, 10.034, 7.278], [10.336, 6.604, 7.296], [5.57, 2.562, 7.292], [2.104, 7.258, 7.349], [7.524, 6.305, 7.395], [4.797, 5.891, 7.499], [0.436, 1.039, 7.892], [6.267, 1.102, 7.966], [1.81, 8.778, 8.079], [4.387, 8.371, 8.158], [0.421, 4.015, 8.327], [0.139, 9.105, 8.085], [7.959, 9.213, 8.334], [4.616, 3.348, 8.326], [8.804, 10.729, 8.536], [10.425, 7.636, 8.558], [0.838, 2.414, 8.875], [10.47, 10.611, 8.686], [8.825, 7.914, 8.976], [7.999, 6.415, 9.04], [2.456, 2.225, 9.344], [6.64, 9.344, 9.443], [5.929, 0.19, 9.463], [8.985, 5.158, 9.77], [3.986, 8.98, 9.677], [10.749, 5.07, 9.719], [3.684, 3.369, 9.62], [2.309, 8.679, 9.733], [0.366, 6.738, 9.709], [4.315, 10.69, 9.779], [10.915, 2.149, 10.277], [3.175, 4.815, 10.117], [6.878, 6.463, 10.31], [10.73, 10.475, 10.316], [3.245, 1.129, 10.442], [1.369, 7.672, 10.788], [6.615, 1.049, 10.685], [6.447, 8.11, 10.733], [7.719, 5.069, 11.004], [4.358, 2.429, 10.92], [6.733, 3.771, 10.948], [4.773, 8.213, 10.968], [0.333, 0.878, 11.248], [0.608, 4.573, 11.169], [2.248, 5.014, 11.481], [2.016, 0.676, 11.545], [6.011, 2.378, 11.41], [2.343, 6.682, 11.798], [0.708, 9.594, 2.0], [6.426, 8.573, 3.28], [3.106, 3.447, 3.18], [6.286, 0.528, 4.525], [7.761, 3.693, 3.649], [10.115, 7.177, 2.79], [3.903, 5.499, 3.486], [4.85, 7.588, 3.139], [7.608, 5.787, 2.981], [3.095, 9.39, 4.338], [0.412, 4.178, 3.15], [4.053, 0.94, 3.923], [4.242, 7.465, 11.414], [2.208, 6.923, 12.777], [2.283, 10.743, 12.231], [0.335, 3.676, 11.549], [0.475, 8.47, 11.901], [10.777, 9.108, 11.51], [7.34, 8.539, 12.037], [7.753, 7.803, 12.511], [8.303, 5.276, 12.588], [8.075, 4.568, 13.276], [9.274, 5.559, 12.686], [10.496, 0.974, 12.672], [9.538, 0.863, 12.68], [2.839, 4.15, 12.723], [3.351, 3.37, 12.435], [6.308, 2.182, 13.078], [5.913, 2.841, 13.739], [6.256, 1.241, 13.452]], "held_atoms": [0, 1, 2, 3, 4, 5, 6, 7, 8, 9, 10, 11, 12, 13, 14, 15, 16, 17, 18, 19, 20, 21, 22, 23, 24, 25, 26, 27, 28, 29, 30, 85, 86, 87, 88, 89, 90, 91, 92, 93, 94, 95, 96], "kicked_atoms": [81, 110, 111], "direction_of_the_kick": [0, 0, 1], "moves_of_over_0.2_Å_by_the_end_of_the_trial_at_21.47_eV": {"N 43": [0.14, -0.15, 0.12], "Si 54": [0.09, -0.04, 0.24], "Si 56": [-0.18, -0.13, 0.01], "N 60": [-0.15, -0.17, -0.16], "Si 62": [-0.14, -0.16, -0.12], "N 66": [0.08, -0.01, 0.18], "O 68": [0.16, 0.22, -0.24], "O 70": [0.04, -0.05, 0.26], "Si 71": [0.15, 0.12, 0.1], "Si 72": [0.0, -0.08, -0.27], "O 77": [0.09, -0.12, 0.16], "Si 79": [0.09, 0.06, 0.22], "N 80": [-0.54, -0.31, 0.02], "Si 81": [-1.45, 1.42, 5.18], "N 82": [0.1, 0.2, 0.15], "N 84": [-0.39, -0.65, 3.61], "H 97": [0.18, -0.3, -0.27], "H 98": [-0.13, -1.82, 2.15], "H 99": [0.22, 0.62, 0.38], "H 100": [0.59, 1.11, -0.06], "O 101": [1.26, -1.15, 0.16], "H 102": [1.94, -1.1, 1.23], "H 107": [-0.04, -0.19, 0.15], "O 108": [0.15, 0.17, 0.25], "H 109": [0.15, 0.38, 0.25], "O 110": [-2.34, 3.48, 5.07], "H 111": [-2.82, 3.55, 6.05], "N 112": [0.12, -0.21, 0.1], "H 113": [0.0, -0.36, 0.15], "H 114": [0.17, -0.26, -0.04]}}, "run_times": ["r²SCAN relaxation in VASP (115 atoms): 562 s on 32 vCPUs (Intel Xeon).", "single point in VASP (r²SCAN), 6 runs (110 to 115 atoms): 48 to 442 s each on 32 vCPUs (AMD EPYC, Intel Xeon).", "single points of a free atom or molecule in VASP, in several spin states (r²SCAN), 3 runs (3 to 5 atoms): 55 to 70 s each on 16 vCPUs (AMD EPYC).", "a leg of a r²SCAN trajectory in VASP, 9 runs (115 atoms): 524 to 4,734 s each on 32 vCPUs (AMD EPYC, Intel Xeon).", "single points in VASP (r²SCAN, r²SCAN+rVV10, PBEsol, RPBE), 2 runs (112 to 115 atoms): 89 to 483 s each on 32 vCPUs (Intel Xeon).", "single points of a free atom or molecule in VASP, in several spin states (r²SCAN, r²SCAN+rVV10, PBEsol, RPBE) (3 atoms): 95 s on 16 vCPUs (Intel Xeon).", "r²SCAN single point in VASP, with Bader's charges by critic2 (115 atoms): 102 s on 32 vCPUs (AMD EPYC).", "single points in VASP (r²SCAN, HSE06), 2 runs (112 to 115 atoms): 320 to 1,341 s each on 32 vCPUs (AMD EPYC, Intel Xeon).", "single points of a free atom or molecule in VASP, in several spin states (r²SCAN, HSE06) (3 atoms): 53 s on 16 vCPUs (Intel Xeon)."]}